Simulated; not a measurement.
{"formula": "MgIn12Sn3", "space_group": "P4/mmm", "property": "relaxed structure and formation energy", "method": {"name": "r²SCAN", "program": "dft", "known_error": "On alloys and other crystals with few anions or none in our tests, it missed measured formation enthalpies by 0.05 eV per atom and volumes by 1.5% on average. Its competing phases and elements may have used any of our builds. Put on one zero, their energies agreed within 0.13 meV per atom in nine of ten, but about one magnetic run in fifty ended in another state."}, "notes": ["A learned potential took the relaxation's first steps, and DFT finished it. No distortion of lower symmetry was looked for, except any that an order of spins or orbitals brings, so the crystal may be unstable against one.", "The hull is built from a list of measured and predicted phases of these elements, in the same method. Most of those were relaxed by a learned potential and then loosely by DFT, which in a few left the potential's cell as it was.", "The states at the Fermi level are averaged over about 0.1 eV.", "A label such as In1 counts that element's sites, in the structure's order.", "The formation energy is relative to hcp Mg, tetragonal In and grey Sn.", "Our list of phases has no other structure of this formula, so none was compared.", "r²SCAN puts grey tin, the reference for Sn, about 0.1 eV per atom too far below white tin, the metal (against the real difference in Mehl et al., arXiv:2010.07168). So a metal's formation energy can be about 0.1 eV too high for each Sn atom, as our fit to measured intermetallics also finds, with a wide scatter. That changes its energy above the hull only where elemental Sn is a competing phase."], "structure": {"cell": {"a": 4.539, "c": 20.242}, "sites": [["Mg", "1a", 0, 0, 0], ["In", "1c", 0.5, 0.5, 0], ["In", "1d", 0.5, 0.5, 0.5], ["In", "2h", 0.5, 0.5, 0.2444], ["In", "4i", 0, 0.5, 0.1175], ["In", "4i", 0, 0.5, 0.3719], ["Sn", "1b", 0, 0, 0.5], ["Sn", "2g", 0, 0, 0.2434]], "relaxed_in": "r²SCAN", "before_relaxation": {"source": "a calculated one from the Alexandria database", "space_group": "P4/mmm", "cell": {"a": 4.655, "c": 19.652}, "sites": [["Mg", "1a", 0, 0, 0], ["In", "1c", 0.5, 0.5, 0], ["In", "1d", 0.5, 0.5, 0.5], ["In", "2h", 0.5, 0.5, 0.244], ["In", "4i", 0, 0.5, 0.1192], ["In", "4i", 0, 0.5, 0.3721], ["Sn", "1b", 0, 0, 0.5], ["Sn", "2g", 0, 0, 0.2442]]}}, "values": {"formation_energy_eV_per_atom": 0.03, "energy_above_hull_meV_per_atom": 69, "cohesive_energy_eV_per_atom": 2.49, "band_gap_eV": 0.0, "states_at_fermi_level_per_eV_per_atom": 0.44, "unenhanced_sommerfeld_coefficient_mJ_per_K2_per_mol_of_atoms": 1.03, "density_g_per_cm3": 7.0, "volume_Å3_per_atom": 26.07, "magnetic_order": "none", "formation_energy_with_spin_orbit_eV_per_atom": 0.03, "band_gap_with_spin_orbit_eV": 0.0, "states_at_fermi_level_with_spin_orbit_per_eV_per_atom": 0.44, "dimensions_of_bonding": 3, "is_polar": false, "nearest_neighbours_Å": {"In–In": 3.21, "In–Sn": 3.21, "Mg–In": 3.21}, "neighbours": {"Mg": "12 In (4 at 3.21 and 8 at 3.29 Å) [cuboctahedron]", "In1": "4 Mg at 3.21 Å and 8 In at 3.29 Å [cuboctahedron]", "In2 and In3": "4 Sn at 3.21 Å and 8 In at 3.43 to 3.45 Å [cuboctahedron]", "In4": "8 In (4 at 3.21, 2 at 3.29 and 2 at 3.43 Å), 2 Mg at 3.29 Å and 2 Sn at 3.41 Å [cuboctahedron]", "In5": "8 In (4 at 3.21, 2 at 3.44 and 2 at 3.45 Å) and 4 Sn at 3.45 Å [cuboctahedron]", "Sn1 and Sn2": "12 In at 3.21 to 3.45 Å [cuboctahedron]"}, "lowest_mixture_of_other_formulas": [{"formula": "In", "space_group": "Cmce", "share_of_atoms": 0.75, "formation_energy_eV_per_atom": -0.019, "lies_below_the_elements_reference": true, "structure_is_by_analogy": true}, {"formula": "Sn", "share_of_atoms": 0.156}, {"formula": "Mg2Sn", "space_group": "Fm-3m", "share_of_atoms": 0.094, "formation_energy_eV_per_atom": -0.26, "structure_is_from": "the Materials Project"}], "energy_above_that_mixture_meV_per_atom": 69}, "notes_on_the_results": {"notes": ["The values with spin–orbit coupling rest on a further run, with no atom moved. All the others leave it out. The coupling's change in the states at the Fermi level is only rough, above all near a band's edge, since its tetrahedra aren't corrected for the bands' curvature.", "No lower state came from starting with parallel or opposed spins."]}, "run_times": {"relaxation_and_ground_state": ["The learned potential PET-MAD, first guess at the structure, which DFT may not use (16 atoms): 15 s on 4 vCPUs (Intel Xeon).", "r²SCAN single point, 7 runs (16 atoms): from 9 s (100 k-points, light settings) to 40 s (32 k-points, spin-polarised) on 4 vCPUs, summing to 2.0 min.", "r²SCAN single point, 5 runs (32 atoms, spin-polarised, light settings): from 11 s (50 k-points) to 29 s (64 k-points) on 16 vCPUs, summing to 96 s.", "r²SCAN relaxation, 2 runs (16 atoms): 11 s (98 k-points, 6 steps) and 23 s (512 k-points, 4 steps) on 16 vCPUs (AMD EPYC).", "r²SCAN single point with band energies (16 atoms, 128 k-points, bands at 75 k-points): 11 s on 16 vCPUs (AMD EPYC).", "r²SCAN single point with density of states (16 atoms, 50 k-points, 400-point k-mesh for the density of states): 9 s on 16 vCPUs (AMD EPYC).", "r²SCAN+SOC single point with density of states (16 atoms, 50 k-points, 400-point k-mesh for the density of states): 33 s on 16 vCPUs (AMD EPYC).", "Together these used 58 vCPU-minutes."]}}